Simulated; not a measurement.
{"formula": "Bi5V2O12", "space_group": "C2", "property": "lattice thermal conductivity", "of": {"temperature_K": 300}, "method": {"name": "harmonic phonons by finite displacements in r²SCAN+U", "program": "Our DFT code for the forces and phonopy 4.13 for the interpolation, with our own scripts for the force constants and sums", "known_error": "In our tests of r²SCAN, 11 of 136 crystals with a measured structure had an imaginary mode, and in 7 crystals whose lowest mode was at 20i to 73i cm⁻¹, VASP's lay within 9 cm⁻¹ of it."}, "notes": ["Wavevectors q are in the reciprocal axes of the conventional cell.", "The vibrations are calculated without spin–orbit coupling, which can shift them with such heavy atoms.", "The remaining notes are on the crystal's structure and ground state.", "r²SCAN+U can choose the wrong magnetic order, or give one to a crystal that really has none.", "A U can give moments to a compound with one d electron that really has none, as it does the metal SrVO₃, and VO₂, whose ions really pair.", "With a U, an order of the d orbitals can distort a crystal far more than it really does."], "caution": "Some of these results are doubtful; see the notes after them.", "values": {"conductivity_W_per_m_K": null}, "structure": {"cell": {"a": 12.527, "b": 6.048, "c": 7.433, "beta": 107.02}, "sites": [["Bi", "2a", 0, 0, 0], ["Bi", "4c", 0.1853, 0.4959, 0.8571], ["Bi", "4c", 0.1881, 0.4968, 0.33], ["V", "2b", 0, 0.2025, 0.5], ["V", "2b", 0, 0.7362, 0.5], ["O", "4c", 0.0006, 0.0115, 0.6774], ["O", "4c", 0.0015, 0.4975, 0.3229], ["O", "4c", 0.1473, 0.259, 0.0756], ["O", "4c", 0.1497, 0.2609, 0.574], ["O", "4c", 0.1513, 0.7445, 0.0753], ["O", "4c", 0.1517, 0.7477, 0.5772]], "relaxed_in": "r²SCAN+U (U = 1 eV on V)", "starting_structure": "a calculated one from the Alexandria database"}, "ground_state": {"method": "r²SCAN+U", "program": "our DFT code", "energy_above_hull_meV_per_atom": 79, "magnetic_order": "antiferromagnetic"}, "notes_on_the_results": {"notes": ["No conductivity was calculated, since the Boltzmann equation needs every phonon to be real.", "There are imaginary modes at 6 of the 6 wavevectors that were calculated. The lowest calculated mode is 65i cm⁻¹ at q = (1/2, 1/2, 1/2). It has 53% of its kinetic energy on O and 46% on Bi. O moves furthest. So the crystal would distort at 0 K, unless zero-point motion prevents it. Heat can make such a structure stable, which harmonic phonons can't show.", "Its d or f orbitals are ordered, and how its modes split depends on which of their states the search found.", "The remaining notes are on the crystal's structure and ground state.", "The crystal's relaxation began in space group C2/m with 19 atoms in the primitive cell, and didn't keep that symmetry."]}, "run_times": {"this_property": ["Our DFT code, r²SCAN+U single point, 265 runs (spin-polarised): from 87 s (38 atoms, 60 k-points) to 8.3 min (76 atoms, 30 k-points) on 16 vCPUs (AMD EPYC), summing to 22 h.", "Our DFT code, PBEsol+U single point, 3 runs (38 atoms, spin-polarised): from 17 s (24 k-points) to 29 s (81 k-points) on 16 vCPUs (AMD EPYC), summing to 72 s.", "Our DFT code, PBEsol+U search for the lowest filling of the orbitals (38 atoms, 9 k-points, spin-polarised, light settings): 2.2 min on 4 vCPUs (AMD EPYC).", "Our DFT code, PBEsol+U relaxation (38 atoms, 24 k-points, spin-polarised, 8 steps): 38 s on 16 vCPUs (AMD EPYC).", "Our DFT code, PBEsol+U single point with band energies, 2 runs (38 atoms, 81 k-points, spin-polarised): 79 s (bands at 44 k-points) and 1.8 min (bands at 62 k-points) on 16 vCPUs (AMD EPYC).", "Our DFT code, PBEsol+U DFPT permittivity and Born charges with their ground state (38 atoms, 48 k-points, 288-point k-mesh for the field's response in a reduced basis, spin-polarised): 35 min on 32 vCPUs (Intel Xeon).", "phonopy, phonon spectrum and thermal properties from given force constants (19 atoms): 7 s on 4 vCPUs (AMD EPYC).", "phonopy, phonon density of states from given force constants (19 atoms): 4 s on 4 vCPUs (AMD EPYC).", "Together these used 364 vCPU-hours."]}}